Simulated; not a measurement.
{"formula": "C3H9In", "space_group": "R-3", "property": "Bader charges", "method": {"name": "r²SCAN+rVV10, with Bader's analysis of the density", "program": "our DFT code", "known_error": "In our tests on over 100 crystals, our DFT code's and VASP's mean charges of an element differed by 0.01 e in the median, and by about 0.3 e at most, in perchlorates, where our DFT code's match a calculation with all the electrons."}, "notes": ["A Bader charge is not an oxidation state: in a salt it's usually smaller, and in an alloy it also counts how the atoms share the space.", "Our own script averages the atoms' charges, and gives any maximum of the density on a bond between two like atoms of a non-metal or metalloid to those atoms.", "The remaining notes are on the crystal's structure and ground state.", "In a crystal of molecules, the gap in r²SCAN+rVV10 was typically 35 to 45% narrower than by G₀W₀ in our tests."], "values": {"mean_charges_e": {"In": 1.28, "C": -0.44, "H": 0.01}, "mean_basin_volumes_Å3": {"In": 19.6, "C": 13.6, "H": 7.2}}, "structure": {"cell": {"a": 21.79, "c": 6.295}, "sites": [["In", "18f", 0.0279, 0.2231, 0.1689], ["C", "18f", 0.008, 0.4149, 0.6716], ["C", "18f", 0.0598, 0.2134, 0.4881], ["C", "18f", 0.0604, 0.8651, 0.9996], ["H", "18f", -0.0007, 0.55, 0.4355], ["H", "18f", 0.0082, 0.3724, 0.5801], ["H", "18f", 0.0177, 0.2019, 0.6024], ["H", "18f", 0.0344, 0.607, 0.2102], ["H", "18f", 0.0418, 0.8959, 0.0871], ["H", "18f", 0.0706, 0.5109, 0.2014], ["H", "18f", 0.0721, 0.1707, 0.4944], ["H", "18f", 0.0818, 0.8415, 0.1089], ["H", "18f", 0.099, 0.8973, 0.8786]], "relaxed_in": "r²SCAN+rVV10", "starting_structure": "a measured one from the Crystallography Open Database"}, "ground_state": {"method": "r²SCAN+rVV10", "program": "our DFT code", "energy_above_hull_meV_per_atom": 160, "magnetic_order": "none"}, "notes_on_the_results": {"notes": ["The basins leave out 13% of the cell, where the density is under 0.001 electrons per bohr³.", "The remaining notes are on the crystal's structure and ground state.", "Its volume ends 6% smaller than in the measured structure from which it began. The calculation leaves out thermal and zero-point expansion."]}, "run_times": {"this_property": ["Our DFT code, r²SCAN+rVV10 single point with Bader charges (78 atoms, 54 k-points): 35 s on 16 vCPUs (Intel Xeon)."]}}